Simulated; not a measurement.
{"formula": "LiCuCO3", "space_group": "P2_1/c", "property": "point defect", "of": {"defect": "Mg on Li's site"}, "method": {"name": "HSE06 supercell at one k-point, with the atoms held where r²SCAN left them after a search in PBEsol, and corrected for its size", "program": "VASP 6.6.1, with our DFT code for the band gap and the permittivities, and pydefect 0.10.1 for the correction"}, "notes": ["Charges from +1 to −1 were calculated, in a supercell of 144 atoms whose images lie 9.3 Å apart. There, at one mean-value k-point, away from Γ, VASP relaxed eleven defect structures with PBEsol, and then, with r²SCAN, the best at each charge that the defect held. A relaxation stops, often at its first step in the second functional, once it is predicted to gain under 4 meV more in the first or 8 meV in the second, and that gain is counted. One that runs out of steps may have up to 50 meV left. The size correction (after Kumagai and Oba) uses a static permittivity of 6.3 to 9.9 by axis.", "This Mg has its usual valence at a charge of +1, so at −1 the last electrons may be trapped on the host's atoms beside it, or lie in its own 3s shell. Only the nearest neighbours are listed, so longer bonds may be left out.", "The remaining notes are on the crystal's structure and ground state.", "r²SCAN binds monovalent Cu in oxides too weakly against divalent Cu and the metal, by about 0.1 eV for each Cu atom in our test against measurement. So it makes Cu₂O unstable against CuO and Cu, though the real one is stable.", "r²SCAN puts Cu's and Ag's filled d levels too high, so such a compound's gap is typically 0.8 to 1.5 eV too narrow, and can close."], "caution": "Some of these results are doubtful; see the notes after them.", "values": {"host_band_gap_eV": 3.56, "stable_charges": [1, -1], "transition_levels": [{"charges": "+1/-1", "above_valence_band_eV": 2.35, "below_conduction_band_eV": 1.21}]}, "structure": {"cell": {"a": 4.636, "b": 3.035, "c": 16.637, "beta": 95.21}, "sites": [["Li", "4e", 0.1754, 0.2492, 0.0609], ["Cu", "4e", 0.2976, 0.67, 0.7225], ["C", "4e", 0.2844, 0.17, 0.3831], ["O", "4e", 0.142, -0.0033, 0.3202], ["O", "4e", 0.1524, 0.2425, 0.445], ["O", "4e", 0.4417, 0.7386, 0.6177]], "relaxed_in": "r²SCAN", "starting_structure": "a calculated one from the Alexandria database"}, "ground_state": {"method": "r²SCAN", "program": "our DFT code", "energy_above_hull_meV_per_atom": 35, "magnetic_order": "none"}, "notes_on_the_results": {"notes": ["VASP then ran HSE06 on three of the defect's structures and on the perfect cell, with the atoms held. Those are the states that were stable in r²SCAN or might become so, and the hybrid hasn't tested any other charge. The valence-band top is the perfect cell's highest level, moved by r²SCAN's step from its k-point to the true top, and the gap of 3.6 eV is HSE06's by our DFT code.", "As the Fermi level rises through the gap, the defect's charge goes from +1 to −1. (+1/−1) lies 2.35 eV above the valence-band top and 1.21 eV below the conduction-band bottom. It takes more than one electron at once (negative U), and there the charge 0 lies 0.29 eV higher.", "Counting from the valence-band top, the study from r²SCAN's energies, in the same gap, has (+1/−1) at 2.41 eV.", "At a charge of +1, it has 5 O at 1.95 to 2.08 Å, where Li had 5 O at 1.92 to 2.16 Å. At a charge of −1, it has 5 O at 1.99 to 2.18 Å, where Li had 5 O at 1.92 to 2.16 Å, and lies 0.3 Å off the site, and 2 Cu atoms have moved 0.6 to 0.7 Å off their sites.", "HSE06 often makes so wide a gap too narrow, by a few tenths of an eV or, in the widest, by over 2 eV, so levels may lie further from one edge or both than is given, and one just inside the true gap may be missed.", "The remaining notes are on the crystal's structure and ground state.", "Learned potentials relaxed some other structures of this formula and put them higher, and DFT didn't calculate them, so one may still be lower."], "on_the_method": {"known_error": "Twenty donors' levels were 0.13 eV from measured ones on average, but the eight deeper than 0.1 eV were 0.3 off and the worst 1.2."}}, "run_times": {"this_property": ["Our DFT code, r²SCAN single point (24 atoms, 40 k-points): 17 s on 4 vCPUs (Intel Xeon).", "Our DFT code, HSE06 single point with band energies (24 atoms, 50 k-points, bands at 1 k-point): 60 s on 16 vCPUs (AMD EPYC).", "Our DFT code, r²SCAN single point with band energies (24 atoms, 100 k-points, bands at 4 k-points): 6 s on 16 vCPUs (AMD EPYC).", "Our DFT code, r²SCAN DFPT Γ-point phonons, permittivity and Born charges with their ground state (24 atoms, 70 k-points, further k-points of its own for the field's response): 49 s on 16 vCPUs (AMD EPYC).", "pydefect, finite-size charge corrections, 12 runs: 2 to 4 s each on 4 vCPUs (AMD EPYC), summing to 38 s.", "Its runs, timed or not, include those on the perfect crystal, and the semilocal search for the defect's structures."]}}